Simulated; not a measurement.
{"formula": "CaLa2HfO6", "space_group": "R3", "property": "Pockels effect", "method": {"name": "r²SCAN perturbation theory for χ⁽²⁾, the Raman tensors, the Born charges and the vibrations at Γ, in a clamped cell at 0 K and at low optical frequency", "program": "The DFT code, with our own scripts for combining those by Veithen, Gonze and Ghosez's formula", "known_error": "In our tests on ten bulk crystals with gaps over 1.5 eV in r²SCAN, a main entry was typically 16% from the measured one and 0.6 to 1.3 times it, but three or four times off against films of AlN and GaN, and other entries were rougher."}, "notes": ["r is in Voigt's notation, with x along a and z along c. Symmetry gives the entries that aren't listed, and all change sign in the inverted crystal.", "Each largest value is over all polarisations of the light and directions of the field. The field's sense, which isn't given, is the one that makes r positive, and its parts' signs follow that.", "A field E changes the refractive index n by −n³rE/2.", "The values leave out spin–orbit coupling.", "The remaining notes are on the crystal's structure and ground state.", "The gap in r²SCAN is typically 20 to 30% too narrow, by our tests."], "values": {"largest_r_pm_per_V": 4.36, "largest_n3r_pm_per_V": 38.1, "largest_n3r_over_the_permittivity_along_the_field_pm_per_V": 1.71, "of_the_largest_r": {"light_polarised": "along a", "field": "at θ = 25° from z and φ = −41° from x", "electrons_part_pm_per_V": 0.34, "ions_part_pm_per_V": 4.01, "clamped_permittivity_along_the_field": 22.4, "vibrations_that_give_most": [{"frequency_cm-1": 145, "part_pm_per_V": 2.5, "kinetic_energy": "64% on La, 20% on O and 11% on Hf"}, {"frequency_cm-1": 247, "part_pm_per_V": 0.66, "kinetic_energy": "61% on O and 35% on Hf"}]}, "of_the_largest_n3r_over_the_permittivity": {"light_polarised": "at θ = 87° from z and φ = −20° from x", "field": "at θ = 32° from z and φ = −1° from x", "refractive_index": 2.06, "r_pm_per_V": 4.33, "electrons_part_pm_per_V": 0.36, "ions_part_pm_per_V": 3.97, "clamped_permittivity_along_the_field": 22.1, "vibrations_that_give_most": [{"frequency_cm-1": 145, "part_pm_per_V": 2.33, "kinetic_energy": "64% on La, 20% on O and 11% on Hf"}, {"frequency_cm-1": 247, "part_pm_per_V": 0.61, "kinetic_energy": "61% on O and 35% on Hf"}]}, "r_pm_per_V": {"r13": -3.95, "r11": -1.37, "r22": -1.21, "r33": 0.52, "r51": -0.43, "r41": 0.1}, "electrons_parts_pm_per_V": {"r13": -0.27, "r11": -0.16, "r22": -0.17, "r33": 0.15, "r51": -0.28, "r41": 0.0}, "ions_parts_pm_per_V": {"r13": -3.69, "r11": -1.21, "r22": -1.04, "r33": 0.37, "r51": -0.15, "r41": 0.1}, "refractive_indices_for_light_polarised": {"across c": 2.06, "along c": 1.996}}, "structure": {"cell": {"a": 5.916, "c": 14.684}, "sites": [["Ca", "3a", 0, 0, 0], ["La", "3a", 0, 0, 0.2313], ["La", "3a", 0, 0, 0.73], ["Hf", "3a", 0, 0, 0.5034], ["O", "9b", 0.0325, 0.7429, 0.597], ["O", "9b", 0.0631, 0.3349, 0.1027]], "relaxed_in": "r²SCAN", "starting_structure": "a calculated one from the Alexandria database"}, "ground_state": {"method": "r²SCAN", "program": "dft", "energy_above_hull_meV_per_atom": 27, "magnetic_order": "none"}, "notes_on_the_results": {"notes": ["The electrons' response keeps r²SCAN's own gap, which is about 5.2 eV on its k-mesh, though a mesh can miss the band edges. The cell is clamped, as above its acoustic resonances, so the part that a piezoelectric strain adds is left out.", "The product n³r is largest for about the same light and field as r.", "The remaining notes are on the crystal's structure and ground state.", "The crystal lies 27 meV per atom above another structure of this formula, one from OQMD in space group P2_1/c."]}, "run_times": {"this_property": ["r²SCAN DFPT Raman tensors and χ⁽²⁾ with their ground state (10 atoms, 3×3×3 k-mesh, 5×5×5 k-mesh for the density and further k-points of its own for the field's response): 55 s on 16 vCPUs (Intel Xeon).", "r²SCAN DFPT Γ-point phonons, permittivity and Born charges with their ground state (10 atoms, 4×4×4 k-mesh, further k-points of its own for the field's response): 23 s on 16 vCPUs (Intel Xeon).", "Together these used 21 vCPU-minutes."]}}